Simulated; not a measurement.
{"material": "amorphous SiO₂/largely crystalline HfO₂ with an oxide layer of 75% B and 25% In", "family": "dipole layers between amorphous silica and largely crystalline hafnia", "design": {"dopant": "B", "codopant": "In", "share": 25}, "added_cations_1e14_per_cm2": {"B": 5.44, "In": 1.81}, "method": "Learned potentials made this structure. NEP89 quenched the two films, and PET-MAD relaxed them, and then, with every mass set to 25 u, melted the middle of the stack at 5000 K, held it at 3200 K for 4.5 ps, cooled it to 1400 K in 9 ps and then to 100 K, and relaxed it. r²SCAN at 500 eV (PAW, Γ point, dipole correction) then relaxed it for up to 12 steps, towards 0.12 eV/Å. Atoms tagged 0 stayed where the potentials put them, and those tagged 2 moved as one body. The undoped stacks' and crystalline oxides' values were calculated beforehand in the DFT code, with the same PAW files. A threshold shift is the vacuum step of a blank, which is the same stack with a layer of HfO₂, less this stack's.", "check_against_measurements": "This method missed its check: for six elements, differences between mean shifts were 0.32 V off, where 0.25 was allowed and predicting no change gives 0.44. That supports a large change's direction, and not its size. The other quantities are unchecked. No measured shift was compared for B. No measured shift was compared for In.", "limits": "There is no silicon channel, gate metal or fixed charge, and the layer was put at the interface by hand. The potentials have no explicit long-range electrostatics. PET-MAD's energies favour large dipoles more than r²SCAN's do, so it probably exaggerates differences between layers. The slab's free faces can set its gap. The melt's height is fixed by an assumed volume for each oxide, which the added thickness mostly repeats.", "note": "This is one small glass. Its step scatters from glass to glass by 0.6 to 1.2 V, depending on the layer, so only the mean of many is a prediction. A state's shares are as the DFT code divides it among the atoms, and another division would give other shares.", "zero_of_the_shifts": "The blank only adds HfO₂ to HfO₂, which should shift nothing, yet its vacuum step lies 0.26 ± 0.05 V from that of the stack with no layer, for an unknown cause. So the zero of these shifts is unsure by about that much, and those from the blank were mostly more negative than the measured ones. This layer's mean shift is negative from the blank and positive from the stack with no layer, so the calculation doesn't show which way it moves a threshold.", "threshold_shift_of_all_cells_V": {"mean": -0.153, "standard_error": 0.076, "cells": 126, "mean_from_the_stack_with_no_layer": 0.111}, "r2SCAN": {"vacuum_step_hafnia_less_silica_eV": -0.226, "slab_gap_eV": 3.23, "highest_filled_state_shares": {"O": 0.95, "Si": 0.0, "Hf": 0.05, "B": 0.0, "In": 0.0}, "lowest_empty_state_shares": {"O": 0.53, "Si": 0.04, "Hf": 0.05, "B": 0.01, "In": 0.37}, "threshold_shift_V": -1.67, "largest_force_left_eV_per_angstrom": 0.119, "dopants": {"B": {"effective_coordination_number": 2.93, "oxygen_bond_angstrom": 1.37, "share_of_its_oxygens_on_Si": 0.35, "share_of_its_oxygens_on_Hf": 0.53}, "In": {"effective_coordination_number": 4.64, "oxygen_bond_angstrom": 2.155, "share_of_its_oxygens_on_Si": 0.27, "share_of_its_oxygens_on_Hf": 0.64}}, "Si_O_Si_bridges": 42, "oxygens_on_one_Si": 12, "O_O_bonds": 0}, "structure_from_the_learned_potentials": {"cell_angstrom": [10.5, 10.5, 29.0], "elements": "O O O O Si Si O Si Si Si Si O O Si O O O O Si O O O Si O O O Si Si O Si Si Si Si O O O O Si O O O Si O Si O O O O Si O O O O O O Si Si O Si O O O O O Si O O O O Si O O Hf O O O O O O O O O O O O O O Hf O Hf O Hf O O Hf O O O O O Hf Hf O Hf O O O O O Hf O Hf Hf Hf O Hf O Hf O Hf O O O O O O Hf Hf Hf O Hf O O O Hf Hf Hf O O O O Hf Hf O B B O O B O O In O O O B O O B O O B In O", "tags": "11100110101111110100100100100100010101110111101110000011010011101010010111211112112221122211221212112121222222211222121212121112221211212112111211111111111111111111", "positions_angstrom": [[1.555, 2.865, 10.682], [2.33, 6.448, 13.262], [2.069, 1.39, 12.963], [1.158, 9.436, 7.491], [10.282, 9.322, 8.298], [6.418, 7.362, 12.708], [2.383, 0.478, 10.437], [3.871, 9.848, 6.806], [1.167, 3.457, 16.236], [7.702, 5.45, 6.757], [3.772, 0.219, 9.677], [3.728, 6.98, 10.828], [1.579, 5.295, 11.332], [9.394, 8.038, 13.82], [7.938, 7.341, 13.335], [2.454, 2.47, 16.358], [6.388, 6.367, 6.558], [8.194, 10.257, 11.757], [8.786, 3.986, 9.15], [4.925, 8.612, 6.636], [10.288, 4.441, 9.503], [4.45, 1.598, 9.127], [5.206, 7.167, 7.319], [5.916, 0.902, 12.43], [5.641, 7.363, 8.884], [8.546, 9.056, 5.718], [5.244, 4.788, 13.306], [4.771, 2.083, 7.614], [7.656, 3.997, 6.023], [1.287, 4.318, 10.034], [1.164, 9.407, 5.88], [3.706, 4.853, 8.214], [9.131, 0.048, 6.121], [4.819, 5.012, 9.426], [3.899, 6.18, 7.278], [7.887, 3.758, 10.46], [9.299, 10.493, 7.75], [8.152, 3.782, 12.056], [5.817, 8.815, 12.773], [5.685, 6.335, 13.768], [9.624, 7.906, 7.837], [9.756, 9.924, 11.398], [4.183, 4.858, 12.09], [7.506, 0.881, 12.735], [4.72, 9.925, 10.7], [0.422, 7.996, 5.472], [8.288, 2.246, 12.448], [6.314, 6.641, 11.254], [5.145, 6.47, 10.12], [3.931, 3.467, 7.382], [6.352, 2.299, 7.482], [4.395, 0.877, 6.571], [0.125, 0.099, 5.414], [2.744, 9.601, 5.621], [7.674, 0.728, 14.338], [1.541, 1.413, 11.44], [9.46, 7.758, 6.201], [10.087, 8.852, 12.608], [7.792, 2.586, 6.828], [8.871, 6.288, 5.981], [9.479, 4.628, 12.352], [6.799, 4.3, 12.922], [10.2, 6.71, 14.197], [8.246, 1.367, 5.838], [4.952, 10.099, 12.295], [8.867, 2.793, 8.039], [0.705, 9.602, 19.592], [2.251, 5.004, 8.913], [7.91, 5.144, 8.363], [3.005, 5.998, 11.904], [3.472, 9.816, 8.394], [10.169, 9.322, 9.937], [4.919, 3.551, 16.386], [5.121, 9.569, 18.12], [1.679, 9.482, 23.583], [6.364, 5.0, 16.389], [9.08, 8.579, 17.659], [8.57, 5.973, 19.823], [6.381, 0.939, 19.119], [6.922, 5.984, 23.586], [3.577, 9.405, 20.002], [8.64, 4.184, 17.978], [1.994, 7.731, 21.766], [9.737, 9.487, 23.534], [9.733, 5.991, 23.541], [9.117, 4.081, 14.893], [8.596, 9.395, 20.0], [5.774, 0.734, 23.155], [4.524, 4.241, 21.573], [8.366, 5.987, 22.064], [1.134, 7.79, 17.446], [7.343, 9.694, 18.359], [4.524, 0.734, 21.568], [7.25, 4.236, 21.77], [0.628, 5.236, 13.408], [7.249, 0.735, 21.77], [3.209, 5.983, 19.882], [4.48, 5.994, 23.531], [6.683, 7.762, 18.6], [6.014, 3.601, 18.391], [5.778, 4.235, 23.158], [4.325, 0.656, 19.339], [7.248, 7.736, 21.773], [10.083, 4.304, 19.403], [1.997, 0.734, 21.766], [9.776, 0.735, 21.58], [9.736, 2.485, 23.535], [6.923, 9.486, 23.586], [1.994, 4.238, 21.76], [3.112, 9.483, 22.05], [4.481, 9.486, 23.523], [10.232, 0.827, 19.565], [4.711, 7.732, 19.323], [0.531, 0.733, 23.161], [9.775, 4.238, 21.581], [5.774, 7.735, 23.159], [8.29, 6.784, 16.467], [0.532, 4.234, 23.162], [1.417, 4.235, 14.852], [0.529, 7.732, 23.164], [3.671, 7.396, 17.71], [1.678, 5.98, 23.584], [8.846, 0.724, 18.102], [1.679, 2.487, 23.577], [1.875, 10.301, 14.797], [8.628, 2.561, 19.992], [4.399, 4.27, 19.468], [3.114, 5.985, 22.053], [8.364, 9.486, 22.062], [4.481, 2.486, 23.522], [7.224, 5.776, 18.281], [6.923, 2.485, 23.582], [6.706, 9.752, 16.436], [3.54, 2.471, 19.953], [8.366, 2.485, 22.061], [10.146, 8.009, 19.375], [3.113, 2.487, 22.048], [5.692, 5.832, 19.576], [0.617, 2.572, 19.4], [9.776, 7.732, 21.58], [0.596, 6.13, 19.457], [2.129, 6.136, 18.085], [7.641, 2.365, 18.301], [4.523, 7.734, 21.57], [9.182, 2.994, 15.692], [2.504, 0.246, 13.716], [2.473, 0.461, 17.831], [8.038, 2.29, 16.111], [5.371, 9.57, 16.681], [10.354, 2.504, 16.155], [4.539, 4.082, 14.516], [7.69, 5.552, 14.918], [3.62, 4.618, 17.616], [4.311, 1.803, 17.506], [0.04, 0.825, 11.499], [8.87, 8.028, 16.427], [5.87, 1.965, 15.45], [0.932, 4.52, 17.452], [3.002, 1.543, 17.21], [4.373, 9.416, 15.836], [9.173, 8.723, 15.268], [7.117, 1.579, 15.264], [2.438, 9.18, 16.525], [3.611, 10.128, 13.14]]}, "structure_after_r2SCAN": {"cell_angstrom": [10.5, 10.5, 29.0], "elements": "O O O O Si Si O Si Si Si Si O O Si O O O O Si O O O Si O O O Si Si O Si Si Si Si O O O O Si O O O Si O Si O O O O Si O O O O O O Si Si O Si O O O O O Si O O O O Si O O Hf O O O O O O O O O O O O O O Hf O Hf O Hf O O Hf O O O O O Hf Hf O Hf O O O O O Hf O Hf Hf Hf O Hf O Hf O Hf O O O O O O Hf Hf Hf O Hf O O O Hf Hf Hf O O O O Hf Hf O B B O O B O O In O O O B O O B O O B In O", "tags": "11100110101111110100100100100100010101110111101110000011010011101010010111211112112221122211221212112121222222211222121212121112221211212112111211111111111111111111", "positions_angstrom": [[1.62, 2.801, 10.669], [2.398, 6.423, 13.273], [2.199, 1.372, 13.01], [1.158, 9.436, 7.491], [10.282, 9.322, 8.298], [6.558, 7.363, 12.676], [2.491, 0.416, 10.503], [3.871, 9.848, 6.806], [1.781, 3.428, 16.178], [7.702, 5.45, 6.757], [3.844, 0.195, 9.682], [3.809, 6.944, 10.87], [1.732, 5.174, 11.372], [9.587, 7.968, 13.727], [8.087, 7.361, 13.283], [3.085, 2.474, 16.336], [6.388, 6.367, 6.558], [8.338, 10.23, 11.676], [8.786, 3.986, 9.15], [4.925, 8.612, 6.636], [10.318, 4.374, 9.522], [4.45, 1.598, 9.127], [5.206, 7.167, 7.319], [6.108, 0.902, 12.45], [5.641, 7.363, 8.884], [8.546, 9.056, 5.718], [5.45, 4.857, 13.35], [4.771, 2.083, 7.614], [7.656, 3.997, 6.023], [1.33, 4.27, 10.051], [1.164, 9.407, 5.88], [3.706, 4.853, 8.214], [9.131, 0.048, 6.121], [4.838, 5.002, 9.414], [3.899, 6.18, 7.278], [7.884, 3.802, 10.456], [9.299, 10.493, 7.75], [8.282, 3.799, 12.022], [6.011, 8.834, 12.681], [5.753, 6.426, 13.728], [9.624, 7.906, 7.837], [9.897, 9.892, 11.381], [4.34, 4.837, 12.157], [7.706, 0.861, 12.677], [4.89, 9.962, 10.648], [0.422, 7.996, 5.472], [8.407, 2.257, 12.357], [6.422, 6.623, 11.216], [5.208, 6.448, 10.13], [3.931, 3.467, 7.382], [6.352, 2.299, 7.482], [4.395, 0.877, 6.571], [0.125, 0.099, 5.414], [2.744, 9.601, 5.621], [8.109, 0.646, 14.223], [1.666, 1.377, 11.487], [9.46, 7.758, 6.201], [10.272, 8.77, 12.515], [7.792, 2.586, 6.828], [8.871, 6.288, 5.981], [9.653, 4.577, 12.27], [7.045, 4.414, 12.973], [10.253, 6.538, 14.071], [8.246, 1.367, 5.838], [5.14, 10.115, 12.248], [8.867, 2.793, 8.039], [1.396, 9.591, 19.518], [2.251, 5.004, 8.913], [7.91, 5.144, 8.363], [3.131, 5.944, 11.955], [3.472, 9.816, 8.394], [10.275, 9.321, 9.913], [5.514, 3.54, 16.348], [5.772, 9.58, 18.058], [2.433, 9.494, 23.526], [6.961, 4.981, 16.28], [9.722, 8.564, 17.56], [9.276, 5.992, 19.725], [7.066, 0.942, 19.066], [7.676, 5.996, 23.529], [4.286, 9.413, 19.953], [9.317, 4.165, 17.884], [2.748, 7.744, 21.709], [10.491, 9.499, 23.476], [10.487, 6.004, 23.484], [9.728, 3.946, 14.778], [9.314, 9.415, 19.922], [6.528, 0.747, 23.098], [5.278, 4.254, 21.516], [9.12, 6.0, 22.007], [1.749, 7.764, 17.456], [8.021, 9.7, 18.305], [5.278, 0.747, 21.511], [8.004, 4.249, 21.713], [0.817, 5.047, 13.426], [8.003, 0.748, 21.713], [3.926, 6.013, 19.825], [5.234, 6.006, 23.474], [7.351, 7.779, 18.526], [6.694, 3.601, 18.32], [6.532, 4.248, 23.101], [5.018, 0.67, 19.299], [8.002, 7.748, 21.716], [10.77, 4.281, 19.332], [2.751, 0.747, 21.709], [10.53, 0.748, 21.523], [10.49, 2.498, 23.478], [7.677, 9.498, 23.529], [2.748, 4.25, 21.704], [3.866, 9.496, 21.993], [5.235, 9.499, 23.466], [10.921, 0.805, 19.495], [5.379, 7.741, 19.254], [1.285, 0.746, 23.104], [10.529, 4.25, 21.524], [6.528, 7.747, 23.102], [8.86, 6.738, 16.428], [1.286, 4.247, 23.105], [1.911, 4.146, 14.747], [1.283, 7.745, 23.107], [4.29, 7.435, 17.646], [2.432, 5.993, 23.527], [9.529, 0.722, 18.044], [2.433, 2.5, 23.52], [2.282, 10.322, 14.915], [9.324, 2.575, 19.922], [5.115, 4.29, 19.427], [3.868, 5.998, 21.996], [9.118, 9.498, 22.005], [5.235, 2.499, 23.465], [7.919, 5.775, 18.223], [7.677, 2.498, 23.525], [7.334, 9.875, 16.388], [4.262, 2.487, 19.904], [9.12, 2.498, 22.004], [10.849, 7.987, 19.28], [3.867, 2.499, 21.991], [6.394, 5.852, 19.505], [1.305, 2.56, 19.309], [10.53, 7.745, 21.523], [1.3, 6.092, 19.433], [2.799, 6.112, 18.051], [8.328, 2.357, 18.241], [5.277, 7.746, 21.513], [9.815, 2.875, 15.624], [2.748, 0.259, 13.756], [3.122, 0.479, 17.825], [8.677, 2.163, 16.008], [6.0, 9.652, 16.626], [10.975, 2.453, 16.164], [4.861, 4.089, 14.574], [8.291, 5.469, 14.838], [4.267, 4.618, 17.61], [4.967, 1.797, 17.454], [0.17, 0.784, 11.551], [9.413, 7.992, 16.365], [6.477, 2.038, 15.352], [1.578, 4.525, 17.365], [3.648, 1.55, 17.184], [4.985, 9.508, 15.788], [9.584, 8.674, 15.169], [7.684, 1.531, 15.188], [3.076, 9.194, 16.565], [3.798, 10.155, 13.074]]}, "run_times": ["melt and quench of 2 cells with the learned potential PET-MAD, 64 runs (164 atoms): 2,029 to 5,369 s each on 4 vCPUs (AMD EPYC, Intel Xeon).", "r²SCAN relaxation, 127 runs (164 atoms): 110 to 740 s each on 16 vCPUs (AMD EPYC, Intel Xeon).", "HSE06 single point, 4 runs (164 atoms): 589 to 679 s each on 16 vCPUs (AMD EPYC)."]}